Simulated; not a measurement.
{"fragment": "SiH2Cl", "formula": "SiH2Cl", "face": "tetragonal WSi₂(112)", "about": "Part of a network of reactions for the thermal atomic layer deposition of WSi2 on itself. The slab was cut from the crystal at rev-vdW-DF2's lattice (a = 3.226, c = 7.858 Å), and is 8.4 Å thick, with its lowest 57% of atoms held and Si outermost. In rev-vdW-DF2 it had the lowest surface energy of 19 endings of 9 low-index faces that aren't polar, each in its smallest cell, at chemical potentials midway between those of the film's equilibria with its two neighbouring solids. In rev-vdW-DF2's tests of this slab with Cl, CO and an adatom, a finer k-mesh than the energies' moved an energy of adsorption by up to 0.005 eV (0.3%), a wider cell (where the site was the same) by 0.04 eV (2.4%), and more held layers by 0.09 eV (5.5%), where the percentages are of those energies' mean size. Its outer atoms shift off their symmetric places, in patterns that lie within 0.02 eV a cell of one another. The film is taken to be this form of the crystal, though it may grow in another, or be amorphous.", "method": "Plane-wave PAW DFT. rev-vdW-DF2 made the structures and vibrations, from starts that learned potentials proposed, and r²SCAN+rVV10, optB88-vdW and RPBE are single points on those structures. optB88-vdW is close kin to rev-vdW-DF2, so their agreement shows little, and RPBE has no dispersion, so it binds large fragments too weakly. A star marks what is adsorbed. Each fragment is alone in its cell on a clean face, where a film that grows is crowded and rough. Energies are electronic, with no zero-point energy unless they say so. The slab is W24Si60, with its lowest 48 atoms held, in a cell of 1.24 nm² by 25 Å, with a dipole correction. Its k-mesh is 2×2 shifted for structures and 3×3 for energies, which are extrapolated from a Gaussian smearing of 0.2 eV. Each energy had a search for lower electronic states. rev-vdW-DF2's also tested for a magnet, and the other methods have spin only where it found one. Free molecules and solids were relaxed in rev-vdW-DF2 too, in cells and meshes of their own, and each method has one cutoff for them and the slab. Atoms count as bonded within 1.22 times the sum of their covalent radii plus 0.1 Å, and hollows of different stacking aren't told apart. Wavenumbers are with the slab held still, so by the reduced mass the stretch of a bond to one of its atoms is too low, by up to about half where that atom is much the lighter.", "search": "The learned potential PET-MAD relaxed 40 starts, which were made by docking it at random sites. It then tried 16 changes to the lowest. Another learned potential relaxed 96 more starts. DFT relaxed 5 of the proposed structures.", "known_errors": ["Against 9 binding energies of H, O and small molecules on Ru, Rh and Ir, derived from measurements, the mean absolute error was 0.33 eV (29% of the mean size) in rev-vdW-DF2, 0.49 (43%) in r²SCAN+rVV10, 0.33 (29%) in optB88-vdW and 0.29 (25%) in RPBE. In rev-vdW-DF2, all of them were too strong. RPBE's error is mostly that of NH₃ and two alkanes, which it binds too weakly or not at all. In rev-vdW-DF2, 7 differences between them of over 0.2 eV (0.61 on average) were 25% off, and 100% had the right sign. So rev-vdW-DF2 missed our pass mark (0.2 eV and 25%, with differences under 50% off and 85% right in sign). Trends between faces are barely tested. No measured case had a halogen, a precursor or a large ligand, or was on Mo or a compound.", "A random 75 early fragments were searched again, about three times as hard and from another seed. In rev-vdW-DF2 that found a state over 0.1 eV lower (3% of a mean formation energy) in 6 of them, by at most 0.8 eV. The larger ones among them had had about 50 to 65 starts on PET-MAD, where later ones have 112."], "first_starts_that_became_something_else_on_PET-MAD": {"SiH2* + Cl*": 11}, "formation_energy_eV": {"reaction": "SiH4(g) + HCl(g) → SiH2Cl* + 1.5 H2(g)", "rev-vdW-DF2": -1.7, "r²SCAN+rVV10": -1.8, "optB88-vdW": -1.76, "RPBE": -1.2, "range": "0.60 eV, 37% of their mean size (0.10 eV without RPBE)", "signs": "agree"}, "in_rev-vdW-DF2": {"bonded": "Si to 1 Si", "bonds_to_the_slab_Å": {"Si1–Si(s)": [2.35]}, "own_bonds_Å": {"Si1–H2": 1.5, "Si1–H3": 1.49, "Si1–Cl4": 2.09}, "bader_charge_e": -0.06, "bader_charges_e": {"Si1": 1.97, "H2": -0.64, "H3": -0.63, "Cl4": -0.76}, "work_function_eV": {"clean": 4.63, "with_it": 4.75}, "largest_move_of_a_slab_atom_Å": 0.09, "wavenumbers_cm-1": "20 33 57 107 288 443 492 647 755 895 2128 2148", "structure_Å": "Si1 0.00 0.00 2.43; H2 1.36 -0.19 3.02; H3 -0.98 -0.92 3.08; Cl4 -0.60 1.95 2.88; Si(s) 0.07 -0.18 0.08"}, "run_times": ["a search for a fragment's poses with the learned potential PET-MAD (88 atoms): 281 s on 16 vCPUs (AMD EPYC).", "relaxations with a learned potential, and not DFT (88 atoms): 15 s on one shared H100.", "rev-vdW-DF2 relaxation of a slab, 6 runs (84 to 88 atoms): 26 to 200 s each on 16 vCPUs (AMD EPYC).", "rev-vdW-DF2 single point on a slab, with a search for lower electronic states, 3 runs (84 to 88 atoms): 16 to 391 s each on 16 vCPUs (AMD EPYC).", "r²SCAN+rVV10 single point on a slab, with a search for lower electronic states, 2 runs (84 to 88 atoms): 82 to 104 s each on 16 vCPUs (AMD EPYC).", "optB88-vdW single point on a slab, with a search for lower electronic states, 2 runs (84 to 88 atoms): 29 to 38 s each on 16 vCPUs (AMD EPYC).", "RPBE single point on a slab, with a search for lower electronic states, 2 runs (84 to 88 atoms): 19 to 43 s each on 16 vCPUs (AMD EPYC).", "rev-vdW-DF2 force constants of an adsorbate by finite differences in the DFT code (88 atoms): 316 s on 16 vCPUs (AMD EPYC)."]}